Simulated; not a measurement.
{"conductor": "NiSi (MnP type)", "space_group": "Pnma", "boundary": "(212) twin boundary", "disorientation_deg": 100, "series": ["The resistance of grain boundaries in NiSi (MnP type): twins by 180° about the boundary's normal", "The resistance of the (212) twin boundary in MnP type conductors"], "method": "Landauer transmission at zero bias between two semi-infinite perfect crystals, from plane-wave PAW DFT in our DFT code, in r²SCAN, PBEsol and LAK (the meta-GGA of Lebeda, Aschebrock and Kümmel), all on one structure. The junction's potential comes from a slab of 236 atoms, with about 15 Å or more of each crystal, k-points that span 57 Å or more, Fermi–Dirac occupations at 300 K and no search for lower electronic states. Each crystal's potential comes from a bulk run of its own. The plane waves fade out smoothly around 480 eV in r²SCAN, 360 eV in PBEsol and 570 eV in LAK. The conductance per area, G, is averaged over the electrons' energies at 300 K, with the atoms at rest, and is summed over 428 inequivalent k-points in r²SCAN, which the program refined. With G₁ and G₂ the perfect crystals' ballistic conductances, the specific resistance is 1/G − (1/G₁ + 1/G₂)/2, a formula that takes the arriving electrons' directions to be randomised. 1 fΩ m² is 10⁻¹⁵ Ω m². In r²SCAN, PBEsol and LAK we left out the program's second self-consistent run, at 300 K and on refined k-points.", "structure_found_by": "The clean boundary is flat, ordered and at 0 K. 2,229 trials on interatomic potentials, ranked by the learned potential PET-MAD, proposed its forms, at the crystal's own composition. r²SCAN relaxed the best in a periodic bicrystal, whose boundaries are about 13 Å apart, and this is the lowest that ended soundly, or the simplest that ties with it. It was then set between two perfect crystals at r²SCAN's lattice, which were held at the offset of that bicrystal's grains, and r²SCAN relaxed the 19 Å between them again, in a slab with about 7 Å or more of each.", "tests": "On 15 ordered grain boundaries in 11 conductors, 25 Å of each crystal in the slab changed the resistance by at most 0.5%. Relaxing a region about 10 Å thicker around each of those boundaries changed its resistance by at most 2%. As a second code, SIESTA with TBtrans repeated 200 of our smaller ordered boundaries in PBEsol, on the same structures and by the same formula. Of those, 95 had a guest, and 183 were drawn at random. It gave no result on 2 more. Our DFT code's whole resistance differed from SIESTA's by a median 1.3%, and by at most 20%.", "lab_check": "We found no usable measurement of the resistance of a boundary or fault in such a compound. On elemental metals' clean boundaries this method missed its lab check, as in earlier studies, since real polycrystals resisted up to several times as much.", "results": {"r²SCAN": {"specific_resistance_fOhm_m2": 1.66, "conductance_per_fOhm_m2": 0.3057, "perfect_crystal's_ballistic_conductance_per_fOhm_m2": 0.622, "percent_of_channels_reflected": 50.9, "program's_estimate_of_the_k_sum's_error_in_the_conductance_percent": 0.8}, "PBEsol": {"specific_resistance_fOhm_m2": 1.6, "conductance_per_fOhm_m2": 0.3138, "perfect_crystal's_ballistic_conductance_per_fOhm_m2": 0.629, "percent_of_channels_reflected": 50.2, "program's_estimate_of_the_k_sum's_error_in_the_conductance_percent": 0.8}, "LAK": {"specific_resistance_fOhm_m2": 1.72, "conductance_per_fOhm_m2": 0.299, "perfect_crystal's_ballistic_conductance_per_fOhm_m2": 0.617, "percent_of_channels_reflected": 51.5, "program's_estimate_of_the_k_sum's_error_in_the_conductance_percent": 0.7}}, "range_across_methods_as_percent_of_their_mean": 7.5, "resistivity_that_one_such_boundary_across_a_line_every_10_nm_would_add_uOhm_cm": {"r²SCAN": 16.6, "PBEsol": 16.0, "LAK": 17.2}, "copper_calculated_likewise": {"boundary": "Σ5 (210)[001] symmetric tilt boundary", "specific_resistance_fOhm_m2": {"r²SCAN": 0.142, "PBEsol": 0.14, "LAK": 0.146}, "this_boundary's_over_that": {"r²SCAN": 12, "PBEsol": 11, "LAK": 12}}, "the_boundary": {"about": "In r²SCAN, for the clean boundary in the periodic bicrystal. A bond joins unlike atoms within 2.94 Å. An atom is disturbed if its neighbours lie, as a root mean square, over a tenth of the shortest bond from their places in either grain.", "lattice_constants_A": [5.111, 3.345, 5.569], "energy_J_m2": 1.062, "excess_volume_A3_per_A2": 0.22, "repeat's_area_A2": 58.0, "the_boundary's_plane_is": "no mirror or glide plane", "disturbed_atoms_per_nm2": 39.6, "net_bonds_missing_per_nm2": 8.6, "shortest_distances_A": {"bicrystal": {"Ni–Ni": 2.32, "Ni–Si": 2.17, "Si–Si": 2.44}, "bulk": {"Ni–Ni": 2.64, "Ni–Si": 2.26, "Si–Si": 2.65}}}, "its_electrons": {"method": "r²SCAN", "percent_reflected_at_0.15_eV_below_the_Fermi_level_at_it_and_0.15_eV_above": [51, 51, 51], "least_and_most_Bader_charge_e": {"between_the_crystals": {"Ni": [-0.82, -0.3], "Si": [0.29, 0.68]}, "in_the_lower_crystal": {"Si": 0.53, "Ni": -0.53}}}, "structure": {"repeat_in_the_plane_A": [[7.5588, 0.0, 0.0], [-3.4559, 7.6763, 0.0]], "lower_crystal": {"fills_the_heights_below_A": 3.513, "vectors_A": [[7.5588, 0.0, 0.0], [-3.4559, 7.6763, 0.0], [0.0, 2.9146, 1.6407]], "atoms_A": [["Ni", -0.507, 3.435, 5.223], ["Ni", 3.219, 4.921, 5.993], ["Ni", 4.446, 3.772, 8.034], ["Ni", 0.72, 2.286, 7.264], ["Si", 2.569, 4.238, 3.797], ["Si", 1.009, 4.508, 6.726], ["Si", 1.37, 2.969, 9.46], ["Si", 2.929, 2.699, 6.532]]}, "atoms_between_A": [["Ni", 7.049, 0.52, 3.579], ["Si", 2.569, 4.236, 3.805], ["Ni", 4.821, 4.132, 3.988], ["Ni", 3.217, 2.001, 4.343], ["Si", 5.469, 1.901, 4.537], ["Ni", 0.992, 5.61, 4.772], ["Si", -0.53, 7.448, 4.9], ["Si", 1.011, 1.584, 5.068], ["Ni", -0.504, 3.437, 5.22], ["Si", 2.565, 7.147, 5.426], ["Ni", -2.739, 7.046, 5.635], ["Ni", 3.211, 4.925, 6.02], ["Si", -2.078, 4.827, 6.172], ["Ni", 4.439, 0.837, 6.386], ["Si", 2.921, 2.693, 6.51], ["Si", 0.993, 4.505, 6.77], ["Ni", -0.509, 6.347, 6.895], ["Si", 6.024, 2.371, 7.039], ["Ni", 0.715, 2.258, 7.23], ["Ni", 6.658, 0.128, 7.621], ["Si", 1.338, 0.016, 7.859], ["Ni", 4.453, 3.775, 7.997], ["Si", 2.929, 5.604, 8.215], ["Si", 1.007, 7.433, 8.406], ["Ni", 2.952, 1.563, 8.459], ["Si", -1.526, 5.309, 8.79], ["Ni", 0.728, 5.227, 8.984], ["Ni", -0.899, 3.061, 9.192], ["Si", 1.382, 2.977, 9.386], ["Ni", 4.434, 6.632, 9.758], ["Si", 6.359, 0.807, 9.803], ["Si", 4.476, 2.611, 9.887], ["Ni", 2.942, 4.497, 10.179], ["Si", 1.9, 0.537, 10.308], ["Ni", 4.173, 0.455, 10.644], ["Ni", -0.885, 6.06, 11.05], ["Ni", 0.316, 1.955, 11.116], ["Si", 1.433, 5.941, 11.228], ["Si", -1.159, 3.829, 11.362], ["Ni", 2.993, 7.5, 11.839], ["Si", 4.442, 5.478, 11.85], ["Si", 1.876, 3.385, 11.942], ["Ni", 4.174, 3.115, 11.97], ["Si", 4.814, 1.105, 13.013], ["Si", -0.845, 7.143, 13.045], ["Si", 0.645, 0.995, 13.087], ["Ni", 0.46, 4.989, 13.115], ["Ni", -1.08, 2.611, 13.157], ["Ni", 2.768, 1.766, 13.68], ["Ni", 4.366, 3.926, 14.135], ["Si", 2.079, 3.893, 14.32], ["Si", 4.586, 6.181, 14.327], ["Ni", 6.498, 0.252, 14.4], ["Si", -1.008, 4.127, 14.803], ["Si", 1.517, 6.317, 14.897], ["Ni", 0.544, 2.308, 15.025], ["Ni", -0.714, 6.37, 15.222], ["Ni", 4.353, 0.847, 15.632], ["Si", 2.155, 0.98, 15.872], ["Ni", 3.097, 5.016, 16.023], ["Si", 4.615, 3.111, 16.198], ["Si", 6.501, 1.314, 16.396], ["Ni", -2.948, 7.176, 16.454], ["Si", 1.557, 3.437, 16.803], ["Ni", -0.703, 3.523, 16.989], ["Ni", 0.888, 5.679, 17.246], ["Si", -1.385, 5.772, 17.424], ["Ni", 3.137, 2.045, 17.723], ["Si", 4.626, 0.204, 17.826], ["Si", 3.101, 6.093, 17.99], ["Ni", 4.604, 4.236, 18.167], ["Si", 1.526, 0.512, 18.362], ["Ni", 6.833, 0.622, 18.572], ["Ni", 0.883, 2.741, 18.967], ["Si", 6.182, 2.851, 19.138], ["Ni", -0.351, 6.806, 19.314], ["Si", 1.171, 4.978, 19.441], ["Si", 3.094, 3.167, 19.678], ["Ni", 4.605, 1.314, 19.81], ["Si", -1.926, 5.285, 20.001], ["Ni", 3.378, 5.4, 20.179], ["Ni", -2.572, 7.515, 20.566], ["Si", 2.731, 7.617, 20.768], ["Ni", -0.343, 3.909, 20.968], ["Si", 1.179, 2.056, 21.125], ["Si", 3.091, 0.243, 21.299], ["Ni", 1.155, 6.078, 21.433], ["Si", 5.638, 2.373, 21.662], ["Ni", 3.386, 2.471, 21.85], ["Ni", 4.986, 4.605, 22.197]], "upper_crystal": {"fills_the_heights_above_A": 22.305, "vectors_A": [[-7.5588, 0.0, 0.0], [3.4559, -7.6763, 0.0], [0.0, -2.9146, 1.6407]], "atoms_A": [["Ni", 4.61, 4.241, 18.161], ["Ni", 0.884, 2.755, 18.931], ["Ni", -0.343, 3.905, 20.972], ["Ni", 3.383, 5.39, 20.202], ["Si", 1.534, 3.439, 16.735], ["Si", 3.093, 3.168, 19.663], ["Si", 2.733, 4.707, 22.398], ["Si", 1.173, 4.978, 19.469]]}}, "run_times": ["r²SCAN relaxation between two leads, in our DFT code (159 atoms): 231 s on 32 vCPUs (AMD EPYC).", "r²SCAN transmission in our DFT code, in which at least one calculation stopped for want of memory (236 atoms): 1,872 s on 32 vCPUs (Intel Xeon).", "r²SCAN transmission in our DFT code (236 atoms): 215 s on one H100.", "PBEsol transmission in our DFT code (236 atoms): 2,700 s on 32 vCPUs (AMD EPYC).", "LAK transmission in our DFT code, in which at least one calculation stopped for want of memory: 894 s on 32 vCPUs (Intel Xeon).", "LAK transmission in our DFT code (236 atoms): 279 s on one H100."]}